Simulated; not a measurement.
{"step": "CHCHCHCHC* → CHCHCCHC* + H*", "face": "Co(0001)", "about": "Part of a network of reactions for the thermal atomic layer deposition of Co on itself. The slab was cut from the crystal at rev-vdW-DF2's lattice (a = 2.478, c = 4.003 Å), and is 6.0 Å thick, with its lowest 50% of atoms held. It's a magnet in rev-vdW-DF2, with up to 1.7 μB on an atom, and the learned potentials that proposed its structures take no spin. In rev-vdW-DF2's tests of this slab with Cl, CO and an adatom, a finer k-mesh than the energies' moved an energy of adsorption by up to 0.02 eV (1.2%), a wider cell (where the site was the same) by 0.01 eV (0.7%), and more held layers by 0.02 eV (0.9%), where the percentages are of those energies' mean size. r²SCAN+rVV10 makes the clean slab a stronger magnet than rev-vdW-DF2 does (1.80 μB an atom against 1.67), and can stand apart on it: counted from CH₄ and H₂, it puts a C atom 0.67 eV higher, against at most 0.13 on the pure metals without spin.", "method": "Plane-wave PAW DFT in our DFT code. rev-vdW-DF2 made the structures and vibrations, from starts that learned potentials proposed, and r²SCAN+rVV10, optB88-vdW and RPBE are single points on those structures. optB88-vdW is close kin to rev-vdW-DF2, so their agreement shows little, and RPBE has no dispersion, so it binds large fragments too weakly. A star marks what is adsorbed. Each fragment is alone in its cell on a clean face, where a film that grows is crowded and rough. Energies are electronic, with no zero-point energy unless they say so. The slab is Co64, with its lowest 32 atoms held, in a cell of 0.85 nm² by 22.5 Å, with a dipole correction. Its k-mesh is 2×2 shifted for structures and 3×3 shifted for energies, which are extrapolated from a Gaussian smearing of 0.2 eV. Each energy had a search for lower electronic states. rev-vdW-DF2's also tested for a magnet, and the other methods have spin only where it found one. Wavenumbers are with the slab held still, so by the reduced mass the stretch of a bond to one of its atoms is too low, by up to about half where that atom is much the lighter. Reactants and products are each at their lowest found, and apart, from runs that aren't among those timed here. Atoms count as bonded within 1.22 times the sum of their covalent radii plus 0.1 Å, and hollows of different stacking aren't told apart.", "search": "The learned potential PET-MAD began 18 scans and 40 guesses with the bonds half made, and refined the lowest, which it also tried at 24 other places. Another learned potential climbed from 32 copies of the lowest tops. DFT tried 2 of the lowest paths, and a lower one may exist. Moves between sites and conformers are taken to be faster than the step. One calculator jumped between all these structures, which is the likely cause of any warning on its trajectory's energy.", "known_errors": ["Against 15 barriers of small molecules on Ru, Rh, Ir and NiAl, derived from measurements (three are those of functionals that match molecular beams, one of them RPBE), the mean absolute error was 0.41 eV (46% of the mean size) in rev-vdW-DF2, 0.50 (55%) in r²SCAN+rVV10, 0.35 (39%) in optB88-vdW and 0.16 (18%) in RPBE. On average rev-vdW-DF2 put the 7 from the gas 0.56 eV (77%) too low, the 5 splittings on the surface 0.29 eV (31%) too low and the 3 recombinations 0.28 eV (22%) too high. In rev-vdW-DF2, 29 differences between them of over 0.2 eV (0.87 on average) were 58% off, and 86% had the right sign. So rev-vdW-DF2 missed our pass mark (0.2 eV and 25%, with differences under 50% off and 85% right in sign). RPBE met it. Trends between faces are barely tested. No measured case had a halogen, a precursor or a large ligand, or was on Mo or a silicide.", "A random 162 steps were searched again on PET-MAD alone, about three times as hard and from another seed. In rev-vdW-DF2 its top was over 0.1 eV lower (about 14% of a typical barrier) in 24, and that much higher in 11. Only 10 of the lower ones were converged saddles that lead to the products, and those were at most 0.5 eV lower.", "As a test of the program alone, VASP made r²SCAN+rVV10 single points on the same structures for 1099 steps of smaller fragments without spin. Its barriers differed from our DFT code's by a mean 0.004 eV (0.6% of their mean size), and by at most 0.03."], "outcome": "The top is a saddle that was converged on DFT's forces, with a negative curvature along its mode. DFT relaxations from its two sides gave the structures before and after it. Those could stop at 0.05 eV/Å, so either may be a shelf and no true minimum.", "top_above_the_reactants_eV": {"rev-vdW-DF2": 0.57, "r²SCAN+rVV10": 0.66, "optB88-vdW": 0.66, "RPBE": 0.74, "range": "0.17 eV, 26% of their mean size (0.09 eV without RPBE)"}, "reaction_energy_eV": {"rev-vdW-DF2": 0.07, "r²SCAN+rVV10": 0.12, "optB88-vdW": 0.15, "RPBE": 0.22, "range": "0.15 eV, 107% of their mean size (0.08 eV without RPBE)", "signs": "agree"}, "rates": {"about": "By transition-state theory, at kT/h over the highest in free energy of the top and the two sides, with no tunnelling, diffusion or count of equivalent paths. Where two fragments meet, a constant is per site, and is to be multiplied by both coverages. The adsorbate's atoms vibrate harmonically on a rigid slab, with imaginary modes and those under 50 cm⁻¹ raised to that, which understates the entropy of what is loosely bound.", "°C": [200, 300, 400], "forward": {"rev-vdW-DF2_zero_point_change_to_the_top_eV": -0.17, "rev-vdW-DF2_prefactor_over_the_top_at_300_°C_per_s": "5.9e+12", "log10_rate_constant_per_s": {"rev-vdW-DF2": [8.5, 9.3, 9.9], "r²SCAN+rVV10": [7.5, 8.5, 9.2], "optB88-vdW": [7.5, 8.5, 9.2], "RPBE": [6.7, 7.8, 8.6], "range": [1.8, 1.5, 1.3], "range_without_RPBE": [1.0, 0.8, 0.7]}}, "backward": {"rev-vdW-DF2_zero_point_change_to_the_top_eV": -0.03, "rev-vdW-DF2_prefactor_over_the_top_at_300_°C_per_s": "1.1e+13", "log10_rate_constant_per_s": {"rev-vdW-DF2": [8.0, 8.9, 9.6], "r²SCAN+rVV10": [7.5, 8.5, 9.2], "optB88-vdW": [7.7, 8.7, 9.4], "RPBE": [7.8, 8.7, 9.4], "range": [0.5, 0.4, 0.4], "range_without_RPBE": [0.5, 0.4, 0.4]}}}, "in_rev-vdW-DF2": {"apart": {"CHCHCHCHC*": "C to 3 Co (×2); C to 1 Co (×2); H to 1 Co", "CHCHCCHC*": "C to 3 Co (×3); C to 1 Co (×2)", "H*": "H to 3 Co"}, "along_the_path": {"before": {"eV_against_the_top_on_the_structures_mesh": -0.35, "parting_C4–H5_Å": 1.15, "bonded": "C to 3 Co (×3); C to 1 Co (×2); H to 1 Co"}, "top": {"eV_against_the_top_on_the_structures_mesh": 0.0, "parting_C4–H5_Å": 1.63, "bonded": "C to 3 Co (×3); C to 1 Co (×2); H to 1 Co"}, "after": {"eV_against_the_top_on_the_structures_mesh": -0.46, "parting_C4–H5_Å": 2.66, "bonded": "C to 3 Co (×3); C to 1 Co (×2); H to 3 Co"}}, "at_the_top": {"bonds_to_the_slab_Å": {"C1–Co(s)": [1.86, 1.86, 1.92], "C2–Co(s)": [2.07], "C4–Co(s)": [1.93, 2.21, 2.27], "H5–Co(s)": [1.53], "C6–Co(s)": [2.1], "C8–Co(s)": [1.93, 2.06, 2.14]}, "own_bonds_Å": {"C1–C2": 1.42, "C2–H3": 1.1, "C2–C4": 1.45, "C4–C6": 1.44, "C6–H7": 1.1, "C6–C8": 1.42, "C8–H9": 1.12}, "bader_charge_e": -1.28, "bader_charges_e": {"C1": -0.52, "C2": -0.09, "H3": 0.05, "C4": -0.24, "H5": -0.05, "C6": -0.09, "H7": 0.04, "C8": -0.42, "H9": 0.03}, "work_function_eV": {"clean": 5.21, "with_it": 4.58}, "d_band_centre_of_the_bonded_atoms_when_clean_eV": -1.39, "moment_of_the_cell_μB": {"clean": 106.89, "with_it": 102.93}, "largest_move_of_a_slab_atom_Å": 0.09, "wavenumbers_cm-1": "816i 202 233 262 333 390 419 435 466 476 501 557 612 704 791 846 983 1112 1119 1178 1184 1296 1340 1817 2780 2989 3008", "structure_Å": "C1 0.00 0.00 1.19; C2 -0.29 1.13 2.00; H3 0.35 1.45 2.83; C4 -1.40 1.96 1.57; H5 -2.78 1.11 1.50; C6 -1.59 3.30 2.08; H7 -0.98 3.64 2.92; C8 -2.54 4.18 1.48; H9 -2.67 5.14 2.04; Co(s) 0.10 1.51 0.00; Co(s) 1.32 -0.71 0.09; Co(s) -1.21 -0.77 0.01; Co(s) -1.14 3.64 0.06; Co(s) -2.45 1.42 0.04; Co(s) -2.41 5.75 0.03; Co(s) -3.70 3.59 0.06"}}, "doubts": ["Some of these results are doubtful; see the notes after them."], "notes_on_the_results": {"doubts": ["CHCHCCHC* changes the cell's moment by -3.9 μB in rev-vdW-DF2, but by -1.7 in r²SCAN+rVV10, so their magnetic states may differ.", "The top changes the cell's moment by -4.0 μB in rev-vdW-DF2, but by -1.6 in r²SCAN+rVV10, so their magnetic states may differ."]}, "run_times": ["a search for a fragment's poses with the learned potential PET-MAD (73 atoms): 554 s on 16 vCPUs (AMD EPYC).", "a search for a step's saddles with the learned potential PET-MAD (73 atoms): 348 s on 16 vCPUs (Intel Xeon).", "rev-vdW-DF2 search for a saddle and its ends in our DFT code, with the learned potential PET-MAD choosing the steps (73 atoms): 972 s on 16 vCPUs (Intel Xeon).", "rev-vdW-DF2 relaxation of a slab in our DFT code (64 atoms): 82 s on 16 vCPUs (Intel Xeon).", "rev-vdW-DF2 single point on a slab in our DFT code, with a search for lower electronic states, 3 runs (64 to 73 atoms): 138 to 341 s each on 16 vCPUs (Intel Xeon).", "r²SCAN+rVV10 single point on a slab in our DFT code, with a search for lower electronic states, 2 runs (64 to 73 atoms): 231 to 241 s each on 16 vCPUs (AMD EPYC).", "optB88-vdW single point on a slab in our DFT code, with a search for lower electronic states, 2 runs (64 to 73 atoms): 252 to 277 s each on 16 vCPUs (Intel Xeon).", "RPBE single point on a slab in our DFT code, with a search for lower electronic states, 2 runs (64 to 73 atoms): 124 to 194 s each on 16 vCPUs (AMD EPYC, Intel Xeon).", "searches for saddles and their ends with a learned potential, and not DFT (73 atoms): 18 s on one shared H100.", "rev-vdW-DF2 force constants of an adsorbate by finite differences in our DFT code, 2 runs (73 atoms): 461 to 733 s each on 16 vCPUs (AMD EPYC, Intel Xeon)."]}